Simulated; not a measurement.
{"formula": "C12H12Cl2CoN2", "space_group": "P-1", "property": "effective masses", "method": {"name": "r²SCAN+rVV10 without spin–orbit coupling or phonons, as the bare bands' conductivity masses, averaged over each edge's carriers at 300 K", "program": "The DFT code and BoltzTraP2 26.3.1", "known_error": "We have no test on magnets or on bands as narrow as its electrons' and holes', whose masses depend strongly on the functional, and whose real carriers often hop as small polarons."}, "notes": ["A carrier's mass is the harmonic mean over directions.", "The distance to the next band is the least at one k-point, among the states within 0.1 eV of the edge.", "The moments are held in their order, which a real crystal may have lost at 300 K. Another order, even of nearly the same energy, can halve or double a heavy mass.", "Values are capped at 50 mₑ. A heavier mass is only rough, and the interpolation's noise can make it far too light.", "Coordinates of k are in the reciprocal axes of the conventional cell.", "The remaining notes are on the crystal's structure and ground state.", "Without a U, the gap in r²SCAN+rVV10 of a compound with moments on an open d shell can be several times too narrow.", "r²SCAN+rVV10 can choose the wrong magnetic order, or give one to a crystal that really has none."], "caution": "Some of these results are doubtful; see the notes after them.", "structure": {"cell": {"a": 5.283, "b": 8.732, "c": 13.589, "alpha": 86.93, "beta": 82.76, "gamma": 86.62}, "sites": [["N", "2i", 0.1401, 0.1797, 0.334], ["N", "2i", 0.2311, 0.8844, 0.1849], ["H", "2i", 0.0225, 0.9602, 0.8768], ["H", "2i", 0.0172, 0.7151, 0.7853], ["H", "2i", 0.0476, 0.7676, 0.4248], ["H", "2i", 0.1646, 0.5575, 0.9065], ["H", "2i", 0.2258, 0.1553, 0.9612], ["H", "2i", 0.2686, 0.0853, 0.4627], ["H", "2i", 0.2659, 0.4171, 0.9929], ["H", "2i", 0.2853, 0.5032, 0.1595], ["H", "2i", 0.3106, 0.5045, 0.423], ["H", "2i", 0.342, 0.5579, 0.6844], ["H", "2i", 0.467, 0.7142, 0.2406], ["H", "2i", 0.4672, 0.3565, 0.5701], ["Co", "2i", 0.3897, 0.0511, 0.2465], ["C", "2i", 0.012, 0.6567, 0.0923], ["C", "2i", 0.0291, 0.7221, 0.705], ["C", "2i", 0.0411, 0.9198, 0.1296], ["C", "2i", 0.0479, 0.7511, 0.5045], ["C", "2i", 0.0724, 0.1898, 0.9173], ["C", "2i", 0.0992, 0.4652, 0.9596], ["C", "2i", 0.1294, 0.1656, 0.4335], ["C", "2i", 0.2095, 0.6207, 0.1504], ["C", "2i", 0.2115, 0.6345, 0.6474], ["C", "2i", 0.2243, 0.6478, 0.5442], ["C", "2i", 0.3129, 0.7364, 0.1952], ["C", "2i", 0.4158, 0.5594, 0.475], ["Cl", "2i", 0.3476, 0.069, 0.6556], ["Cl", "2i", 0.4771, 0.7901, 0.8813]], "relaxed_in": "r²SCAN+rVV10", "starting_structure": "a measured one from the Crystallography Open Database"}, "values": {"electron_mass_mₑ": "over 50", "electron_masses_by_direction_mₑ": {"at 23° from [110]": 28, "at 5° from [1−10]": "over 50", "normal to the ab plane": "over 50"}, "electron_density_of_states_mass_mₑ": 11, "effective_density_of_conduction_states_at_300_K_per_cm3": 9.5e+20, "conduction_bottom_at": "zone-boundary point k = (0, 0.5, 0.5)", "distance_to_the_next_conduction_band_of_its_spin_eV": 0.27, "hole_mass_mₑ": "over 50", "hole_masses_by_direction_mₑ": {"at 7° from [110]": "over 50", "at 21° from [1−10]": "over 50", "normal to the ab plane": "over 50"}, "hole_density_of_states_mass_mₑ": 19, "effective_density_of_valence_states_at_300_K_per_cm3": 2.1e+21, "valence_top_at": "zone-boundary point k = (0.5, 0.5, 0)", "distance_to_the_next_valence_band_of_its_spin_eV": 0.15}, "ground_state": {"method": "r²SCAN+rVV10", "program": "dft", "energy_above_hull_meV_per_atom": 182, "magnetic_order": "antiferromagnetic", "kind_of_order_is_decided_in_this_method": false}, "notes_on_the_results": {"notes": ["Electrons, whose edge lies at the zone-boundary point k = (0, 0.5, 0.5): 28.2 mₑ at 23° from [110], 66 at 5° from [1−10] and 3900 normal to the ab plane, with a harmonic mean of 59. Their density-of-states mass, with all bands and valleys, is 11.3 mₑ. At the edge's own wavevector, the next band of its spin lies 0.32 eV higher. Among the states within 0.1 eV of the edge, that vertical distance falls to about 0.27 eV.", "Holes, whose edge lies at the zone-boundary point k = (0.5, 0.5, 0): 97 mₑ at 7° from [110], 160 at 21° from [1−10] and 55000 normal to the ab plane, with a harmonic mean of 180. Their density-of-states mass, with all bands and valleys, is 18.9 mₑ. At the edge's own wavevector, the next band of its spin lies 0.17 eV lower. Among the states within 0.1 eV of the edge, that vertical distance falls to about 0.15 eV.", "HSE06 puts the valence top at zone-boundary point k = (0.5, 0, 0), so the holes' masses may differ from these.", "The gap of these bands, 2.02 eV, is well under HSE06's, 4.11, but HSE06 can overstate the gaps of such compounds, so either may be the nearer.", "The remaining notes are on the crystal's structure and ground state.", "Its volume ends 6% smaller than in the measured structure from which it began. The calculation leaves out thermal and zero-point expansion.", "The magnetic order is undecided, since the lowest states are too close to rank with confidence."]}, "run_times": {"this_property": ["r²SCAN+rVV10 single point with band energies, 4 runs (58 atoms, 72 k-points, spin-polarised): from 2.0 min (bands at 50 k-points) to 6.8 min (bands at 320 k-points) on 16 vCPUs (AMD EPYC), summing to 18 min.", "BoltzTraP2, band interpolation and Boltzmann transport (58 atoms, 10 bands, 64 irreducible k-points): 4 s on 4 vCPUs (AMD EPYC).", "Together these used 4.7 vCPU-hours."]}}